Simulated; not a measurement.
{"formula": "KPtTeO6", "space_group": "P312", "property": "plasma frequency and Fermi velocity", "method": {"name": "r²SCAN", "program": "The DFT code and BoltzTraP2 26.3.1", "known_error": "In our tests on 28 metals, its plasma frequencies missed the measured ones by 13% in the median and were mostly too high, most of all in the magnets Fe and FeSn, at 1.7 and 2.6 times the measured."}, "notes": ["BoltzTraP2 interpolated the bands from 1117 irreducible k-points. The sums over the Fermi surface are at 300 K, without spin–orbit coupling, averaged over magnetic domains. The plasma frequency is Drude's, unscreened. All electrons are taken to have one mean free path λ, which isn't calculated. Correlations that make electrons heavier are left out.", "These are the figures of the magnetic order that is given, and can change much with that order.", "The remaining notes are on the crystal's structure and ground state.", "The ground state's two gaps alone don't show whether spin–orbit coupling has inverted the bands.", "Without a U, r²SCAN can turn an insulating oxide or halide with moments into a metal.", "r²SCAN can give a metal moments that are too large, or that the real one lacks, and can choose the wrong order."], "caution": "Some of these results are doubtful; see the notes after them.", "structure": {"cell": {"a": 5.207, "c": 6.022}, "sites": [["K", "1a", 0, 0, 0], ["Pt", "1d", "1/3", "2/3", 0.5], ["Te", "1f", "2/3", "1/3", 0.5], ["O", "6l", 0.3768, 0.0047, 0.68]], "relaxed_in": "r²SCAN", "starting_structure": "a calculated one from the Alexandria database"}, "values": {"plasma_frequency_eV": 0.29, "rms_fermi_velocity_1e5_m_per_s": 0.79, "resistivity_times_mean_free_path_1e-16_ohm_m2": 500, "lowest_plasma_frequency_eV": 0.11, "highest_plasma_frequency_eV": 0.35, "resistivity_times_mean_free_path_along_best_axis_1e-16_ohm_m2": 357, "resistivity_times_mean_free_path_along_worst_axis_1e-16_ohm_m2": null, "spin_polarisation_of_current_percent": -100}, "ground_state": {"method": "r²SCAN", "program": "dft", "energy_above_hull_meV_per_atom": 34, "magnetic_order": "ferromagnetic", "kind_of_order_is_decided_in_this_method": false}, "notes_on_the_results": {"notes": ["The plasma frequency is 0.35 eV in the ab plane and 0.11 along c, with a root mean square of 0.29.", "The resistivity times λ is 357 × 10⁻¹⁶ Ω m² in the ab plane and 2500 along c, with a harmonic mean of 500. A product of over 999 isn't given as a value, since it is only rough, and the k-mesh's noise can make it far too low.", "The mean plasma frequency is 0.00 eV for the majority spin and 0.29 eV for the minority spin, which add in squares. In these sums the two spins have 0.00 and 0.08 states per eV and atom. With one relaxation time, the current's spin polarisation is 100%, in favour of the minority spin.", "A plasma frequency under 0.2 eV may be mostly the k-mesh's noise.", "In this method it has few carriers, whose number rests on a slight overlap of the bands, so these figures are only rough.", "The remaining notes are on the crystal's structure and ground state.", "The magnetic order is undecided, since the lowest states are too close to rank with confidence.", "A distortion to a lower symmetry strains the crystal by up to 1.6% and shifts atoms by up to 0.04 Å, which is averaged out in the structure that is given."]}, "run_times": {"this_property": ["r²SCAN single point with band energies, 6 runs (9 atoms, 700 k-points, spin-polarised): from 40 s (bands at 320 k-points) to 61 s (bands at 559 k-points) on 16 vCPUs (Intel Xeon), summing to 5.2 min.", "BoltzTraP2, band interpolation and Boltzmann transport, 3 runs (9 atoms, 5 bands): from 3 s (152 irreducible k-points) to 6 s (1,117 irreducible k-points) on 4 vCPUs (Intel Xeon), summing to 12 s.", "Together these used 84 vCPU-minutes."]}}